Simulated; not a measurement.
{"formula": "Ba4CaAg", "space_group": "P4/mmm", "property": "relaxed structure and formation energy", "method": {"name": "r²SCAN", "program": "dft", "known_error": "On alloys and other crystals with few anions or none in our tests, it missed measured formation enthalpies by 0.05 eV per atom and volumes by 1.5% on average. Its competing phases and elements may have used any of our builds. Put on one zero, their energies agreed within 0.13 meV per atom in nine of ten, but about one magnetic run in fifty ended in another state."}, "notes": ["A learned potential took the relaxation's first steps, and DFT finished it. No distortion of lower symmetry was looked for, except any that an order of spins or orbitals brings, so the crystal may be unstable against one.", "In our tests the cohesive energies of 22 transition metals missed by 0.4 eV per atom on average, and a compound carries its elements' errors in proportion.", "The states at the Fermi level are averaged over about 0.1 eV.", "A label such as Ba1 counts that element's sites, in the structure's order.", "Our list of phases has no other structure of this formula, so none was compared."], "structure": {"cell": {"a": 4.141, "c": 17.815}, "sites": [["Ba", "2g", 0, 0, 0.3904], ["Ba", "2h", 0.5, 0.5, 0.1806], ["Ca", "1a", 0, 0, 0], ["Ag", "1d", 0.5, 0.5, 0.5]], "relaxed_in": "r²SCAN", "before_relaxation": {"source": "a calculated one from the Alexandria database", "space_group": "P4/mmm", "cell": {"a": 4.222, "c": 16.838}, "sites": [["Ba", "2g", 0, 0, 0.3841], ["Ba", "2h", 0.5, 0.5, 0.1777], ["Ca", "1a", 0, 0, 0], ["Ag", "1d", 0.5, 0.5, 0.5]]}}, "values": {"formation_energy_eV_per_atom": null, "energy_above_hull_meV_per_atom": null, "cohesive_energy_eV_per_atom": 2.27, "band_gap_eV": 0.0, "states_at_fermi_level_per_eV_per_atom": 0.55, "unenhanced_sommerfeld_coefficient_mJ_per_K2_per_mol_of_atoms": 1.31, "density_g_per_cm3": 3.79, "volume_Å3_per_atom": 50.92, "magnetic_order": "antiferromagnetic", "kind_of_order_is_decided_in_this_method": true, "net_moment_μB_per_formula_unit": 0.0, "dimensions_of_bonding": 3, "is_polar": false, "nearest_neighbours_Å": {"Ba–Ag": 3.52, "Ba–Ba": 3.91, "Ca–Ca": 4.14}, "neighbours": {"Ba1": "4 Ag at 3.52 Å and 9 Ba (1 at 3.91, 4 at 4.14 and 4 at 4.75 Å)", "Ba2": "8 Ba (4 at 4.14 and 4 at 4.75 Å) and 4 Ca at 4.35 Å [cuboctahedron]", "Ca": "4 Ca at 4.14 Å and 8 Ba at 4.35 Å [cuboctahedron]", "Ag": "8 Ba at 3.52 Å [cube]"}, "lowest_mixture_of_other_formulas": null, "energy_above_that_mixture_meV_per_atom": null}, "notes_on_the_results": {"notes": ["The hull is built from a list of measured and predicted phases of these elements, in the same method. Most of those were relaxed by a learned potential and then loosely by DFT, which in a few left the potential's cell as it was. Unlike the crystal, the competing phases and elements weren't searched for opposed orders of spins that no one atom holds, which could lower some of them.", "The formation energy is relative to bcc Ba, fcc Ca and fcc Ag. The magnetic state that is counted for Ba may not be the lowest in this method, and a lower one would raise the formation energy.", "Each spin is spread over several atoms or lies between them. The spin density's absolute value adds up to 2.51 μB per formula unit, and the moments within atomic spheres, without their signs, to 0.11. The state that counts as parallel spins has a net moment of 0.35 μB per formula unit, though part of that state's own spin density is opposed, so that its absolute value adds up to 2.18. DFT often gives a metal weak moments that the real one lacks, so this one's may not be real."]}, "run_times": {"relaxation_and_ground_state": ["The learned potential PET-MAD, first guess at the structure, which DFT may not use (6 atoms): 13 s on 4 vCPUs (Intel Xeon).", "r²SCAN single point, 12 runs: from 9 s (6 atoms, 98 k-points, light settings) to 81 s (12 atoms, 50 k-points, spin-polarised, light settings) on 4 vCPUs (Intel Xeon), summing to 7.9 min.", "r²SCAN single point (12 atoms, 64 k-points, spin-polarised, light settings): 18 s on 16 vCPUs (AMD EPYC).", "r²SCAN relaxation, 5 runs: from 6 s (6 atoms, 288 k-points, 4 steps) to 75 s (12 atoms, 144 k-points, spin-polarised, 3 steps) on 16 vCPUs, summing to 2.3 min.", "r²SCAN single point, 15 runs (spin-polarised): from 11 s (12 atoms, 25 k-points, light settings) to 2.8 min (12 atoms, 32 k-points, light settings) on 4 vCPUs (Intel Xeon), summing to 13 min.", "r²SCAN relaxation (6 atoms, 288 k-points, spin-polarised, 4 steps): 2.6 min on 4 vCPUs (Intel Xeon).", "r²SCAN single point with band energies (6 atoms, 288 k-points, bands at 100 k-points, spin-polarised): 2.5 min on 4 vCPUs (Intel Xeon).", "Together these used 2.5 vCPU-hours."]}}